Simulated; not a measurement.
{"formula": "K2SrNb6F18", "space_group": "R-3", "property": "relaxed structure and formation energy", "method": {"name": "r²SCAN", "program": "dft", "known_error": "On oxides and halides in our tests, it missed measured formation enthalpies by 0.07 eV per atom and volumes by 1% on average. Its competing phases and elements may have used any of our builds. Put on one zero, their energies agreed within 0.13 meV per atom in nine of ten, but about one magnetic run in fifty ended in another state."}, "notes": ["A learned potential took the relaxation's first steps, and DFT finished it. No distortion of lower symmetry was looked for, except any that an order of spins or orbitals brings, so the crystal may be unstable against one.", "The hull is built from a list of measured and predicted phases of these elements, in the same method. Most of those were relaxed by a learned potential and then loosely by DFT, which in a few left the potential's cell as it was.", "In our tests the cohesive energies of 22 transition metals missed by 0.4 eV per atom on average, and a compound carries its elements' errors in proportion.", "A label such as F1 counts that element's sites, in the structure's order.", "The formation energy is relative to bcc K, fcc Sr (ferromagnetic in r²SCAN, unlike the real metal; the moments lower that metal by about 8 meV per Sr atom), bcc Nb and F₂ molecules.", "Our list of phases has no other structure of this formula, so none was compared.", "The gap of a halide in r²SCAN is typically 25 to 35% too narrow, by our tests."], "values": {"formation_energy_eV_per_atom": -3.148, "energy_above_hull_meV_per_atom": 0, "cohesive_energy_eV_per_atom": 5.29, "band_gap_eV": 1.64, "gap_is_direct": true, "least_direct_gap_eV": 1.64, "density_g_per_cm3": 4.35, "volume_Å3_per_atom": 15.06, "magnetic_order": "none", "dimensions_of_bonding": 3, "is_polar": false, "nearest_neighbours_Å": {"Nb–F": 2.09, "Sr–F": 2.42, "K–F": 2.8}, "neighbours": {"K": "12 F at 2.80 to 3.08 Å [KF₁₂ anticuboctahedron]", "Sr": "6 F at 2.42 Å [SrF₆ octahedron]", "Nb": "5 F (2 at 2.09, 1 at 2.10 and 2 at 2.11 Å) and 4 Nb at 2.75 Å [NbF₅ square pyramid]", "F1": "2 Nb at 2.11 Å (82° apart) and 2 K at 3.03 and 3.08 Å", "F2": "1 Nb at 2.10 Å, 1 Sr at 2.42 Å and 1 K at 2.80 Å", "F3": "2 Nb at 2.09 Å (82° apart) and 1 K at 3.01 Å"}, "shortest_distances_of_other_pairs_Å": {"K–Nb": 3.76}, "lowest_mixture_of_other_formulas": [{"formula": "K2Nb3F9", "space_group": "C2/m", "share_of_atoms": 0.518, "formation_energy_eV_per_atom": -3.029, "structure_is_from": "Alexandria"}, {"formula": "Nb2F5", "space_group": "Im-3m", "share_of_atoms": 0.363, "formation_energy_eV_per_atom": -3.022, "structure_is_from": "the Materials Project"}, {"formula": "SrF2", "space_group": "Fm-3m", "share_of_atoms": 0.111, "formation_energy_eV_per_atom": -4.24, "structure_is_from": "the Materials Project"}, {"formula": "Nb", "share_of_atoms": 0.007}], "energy_above_that_mixture_meV_per_atom": -10}, "structure": {"cell": {"a": 7.886, "c": 22.657}, "sites": [["K", "6c", 0, 0, 0.2781], ["Sr", "3a", 0, 0, 0], ["Nb", "18f", 0.0397, 0.2186, 0.5494], ["F", "18f", 0.0414, 0.2313, 0.392], ["F", "18f", 0.0459, 0.2711, 0.9383], ["F", "18f", 0.062, 0.2397, 0.1684]], "relaxed_in": "r²SCAN", "before_relaxation": {"source": "a guess, made by putting other elements into another crystal's structure, and relaxing or resizing it with learned potentials", "space_group": "R-3", "cell": {"a": 7.929, "c": 22.539}, "sites": [["K", "6c", 0, 0, 0.2718], ["Sr", "3a", 0, 0, 0], ["Nb", "18f", 0.0422, 0.2217, 0.5499], ["F", "18f", 0.0438, 0.2332, 0.3929], ["F", "18f", 0.0521, 0.2733, 0.9376], ["F", "18f", 0.059, 0.2413, 0.1679]]}}, "notes_on_the_results": {"notes": ["Through its 6 F, Sr shares corners with 6 Nb. Through its 5 F, Nb shares corners with 1 Sr and 4 Nb (Nb–F–Nb 82°). That count leaves out K.", "No moments survive from a start with parallel spins.", "The band gap is direct, at the zone-boundary point k = (0, 0.5, 1). The valence bands are as high at the zone-boundary point k = (0, 0, 1.5), to within 0.01 eV. The conduction bands are as low at the zone-boundary point k = (0.5, 0, 0.5), to within 0.01 eV. Here k is in the reciprocal axes of the conventional cell."]}, "run_times": {"relaxation_and_ground_state": ["The learned potential PET-MAD, first guess at the structure, which DFT may not use (27 atoms): 10 s on 4 vCPUs (AMD EPYC).", "r²SCAN single point (27 atoms, 25 k-points, spin-polarised): 17 s on 4 vCPUs (AMD EPYC).", "r²SCAN single point (27 atoms, 100 k-points): 11 s on 16 vCPUs (Intel Xeon).", "r²SCAN relaxation (27 atoms, 25 k-points, 6 steps): 4 s on 16 vCPUs (AMD EPYC).", "r²SCAN single point with band energies, 2 runs (27 atoms, 25 k-points): 20 s (bands at 54 k-points) and 24 s (bands at 73 k-points) on 16 vCPUs (Intel Xeon).", "Together these used 18 vCPU-minutes."]}}